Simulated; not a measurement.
{"formula": "Na2GaRhO4", "space_group": "P2/m", "property": "band gap", "method": {"name": "HSE06, without phonons or spin–orbit coupling, but for the values that name the coupling", "program": "dft", "known_error": "In our tests on 13 compounds of Ru, Rh or Os without moments, to which it gave under 2.3 eV, HSE06's gap was always wider than the measured one, by 0.35 eV on average."}, "notes": ["If this gap lies between the filled and the empty d levels of Rh, excitations within that shell can absorb light far below it.", "Coordinates of k are in the reciprocal axes of the conventional cell."], "values": {"band_gap_eV": 3.38, "gap_type": "direct", "valence_top_at": "zone-boundary point k = (0.5, 0, −0.5)", "conduction_bottom_at": "zone-boundary point k = (0.5, 0, −0.5)", "least_direct_gap_eV": 3.38, "band_gap_with_spin_orbit_eV": 3.38}, "structure": {"cell": {"a": 5.274, "b": 3.042, "c": 5.51, "beta": 108.42}, "sites": [["Na", "1a", 0, 0, 0], ["Na", "1e", 0.5, 0.5, 0], ["Ga", "1f", 0, 0.5, 0.5], ["Rh", "1g", 0.5, 0, 0.5], ["O", "2m", 0.227, 0, 0.7015], ["O", "2n", 0.258, 0.5, 0.3018]], "relaxed_in": "r²SCAN", "starting_structure": "a calculated one from the Alexandria database"}, "ground_state": {"method": "r²SCAN", "program": "dft", "energy_above_hull_meV_per_atom": 2, "band_gap_eV": 1.85, "magnetic_order": "none"}, "notes_on_the_results": {"notes": ["Spin–orbit coupling doesn't change the gap in r²SCAN on this structure, and so is taken not to change HSE06's."]}, "run_times": {"this_property": ["HSE06 single point with band energies (8 atoms, 120 k-points, bands at 6 k-points): 12 s on 16 vCPUs (Intel Xeon).", "r²SCAN+SOC single point with band energies (8 atoms, 120 k-points, with a search for the band edges over many further k-points): 10 s on 16 vCPUs (Intel Xeon).", "Together these used 5.9 vCPU-minutes.", "Of these, the runs added for a study of the band edges with spin–orbit coupling (methods run: r²SCAN+SOC) used 2.7 vCPU-minutes.", "A calculation may also rest on runs that weren't added for it."]}}